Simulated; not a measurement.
{"material": "amorphous SiO₂/largely crystalline HfO₂ with an oxide layer of 75% Rb and 25% Ta", "family": "dipole layers between amorphous silica and largely crystalline hafnia", "design": {"dopant": "Ta", "codopant": "Rb", "share": 75}, "added_cations_1e14_per_cm2": {"Rb": 5.44, "Ta": 1.81}, "method": "Learned potentials made this structure. NEP89 quenched the two films, and PET-MAD relaxed them, and then, with every mass set to 25 u, melted the middle of the stack at 5000 K, held it at 3200 K for 4.5 ps, cooled it to 1400 K in 9 ps and then to 100 K, and relaxed it. r²SCAN at 500 eV (PAW, Γ point, dipole correction) then relaxed it for up to 12 steps, towards 0.12 eV/Å. Atoms tagged 0 stayed where the potentials put them, and those tagged 2 moved as one body. The undoped stacks' and crystalline oxides' values were calculated beforehand in the DFT code, with the same PAW files. A threshold shift is the vacuum step of a blank, which is the same stack with a layer of HfO₂, less this stack's.", "check_against_measurements": "This method missed its check: for six elements, differences between mean shifts were 0.32 V off, where 0.25 was allowed and predicting no change gives 0.44. That supports a large change's direction, and not its size. The other quantities are unchecked. No measured shift was compared for Rb.", "limits": "There is no silicon channel, gate metal or fixed charge, and the layer was put at the interface by hand. The potentials have no explicit long-range electrostatics. PET-MAD's energies favour large dipoles more than r²SCAN's do, so it probably exaggerates differences between layers. The slab's free faces can set its gap. The melt's height is fixed by an assumed volume for each oxide, which the added thickness mostly repeats.", "note": "This is one small glass. Its step scatters from glass to glass by 0.6 to 1.2 V, depending on the layer, so only the mean of many is a prediction. A state's shares are as the DFT code divides it among the atoms, and another division would give other shares.", "zero_of_the_shifts": "The blank only adds HfO₂ to HfO₂, which should shift nothing, yet its vacuum step lies 0.26 ± 0.05 V from that of the stack with no layer, for an unknown cause. So the zero of these shifts is unsure by about that much, and those from the blank were mostly more negative than the measured ones.", "threshold_shift_of_all_cells_V": {"mean": -1.514, "standard_error": 0.102, "cells": 122, "mean_from_the_stack_with_no_layer": -1.242}, "r2SCAN": {"vacuum_step_hafnia_less_silica_eV": 0.785, "slab_gap_eV": 3.125, "highest_filled_state_shares": {"O": 0.93, "Si": 0.0, "Hf": 0.04, "Ta": 0.0, "Rb": 0.03}, "lowest_empty_state_shares": {"O": 0.64, "Si": 0.34, "Hf": 0.0, "Ta": 0.0, "Rb": 0.01}, "threshold_shift_V": -2.393, "largest_force_left_eV_per_angstrom": 0.109, "dopants": {"Rb": {"effective_coordination_number": 5.64, "oxygen_bond_angstrom": 2.959, "share_of_its_oxygens_on_Si": 0.55, "share_of_its_oxygens_on_Hf": 0.35}, "Ta": {"effective_coordination_number": 5.09, "oxygen_bond_angstrom": 1.947, "share_of_its_oxygens_on_Si": 0.0, "share_of_its_oxygens_on_Hf": 0.7}}, "Si_O_Si_bridges": 47, "oxygens_on_one_Si": 2, "O_O_bonds": 0}, "structure_from_the_learned_potentials": {"cell_angstrom": [10.5, 10.5, 29.0], "elements": "O O O Si O Si O Si O O O Si Si O Si O Si O O Si O O O Si Si O O O Si Si O Si O Si O Si O Si O Si O O Si O Si O O O O Si O O O O O O O O O O Si O Si O Si O O O O O Si O Hf Hf O Hf O O O O O O Hf O Hf Hf O Hf O Hf O O O O O Hf Hf Hf O O Hf O Hf O O O O Hf Hf O O O Hf O O O Hf O O Hf O O O Hf O O O O O O Hf O Hf O O O Hf O O Hf O O Hf O O O O Ta Rb Rb O O Rb O O Ta Rb Rb Rb O", "tags": "1110100110100011111010010000001110010101011001001011010100111100100011102221121221221211112211121112121211212121221211222122212121112122121212211111111111111111", "positions_angstrom": [[2.517, 5.806, 9.702], [4.855, 3.769, 10.722], [4.353, 0.33, 9.534], [3.048, 6.274, 8.245], [5.812, 5.801, 9.492], [3.704, 4.766, 5.78], [3.866, 1.414, 7.29], [4.335, 0.278, 11.158], [0.471, 9.228, 11.92], [5.513, 8.206, 5.165], [9.482, 5.492, 12.048], [8.765, 9.824, 6.098], [5.03, 0.634, 8.107], [2.208, 0.648, 5.341], [1.954, 8.875, 11.345], [5.862, 10.371, 11.548], [5.659, 7.256, 8.807], [8.24, 8.864, 11.366], [8.511, 1.668, 9.612], [8.962, 6.721, 6.289], [4.389, 6.186, 11.638], [8.94, 5.704, 7.569], [10.147, 10.12, 5.253], [2.838, 5.917, 11.292], [7.987, 1.631, 8.084], [7.657, 6.452, 5.318], [0.04, 3.918, 8.726], [5.44, 9.821, 7.216], [5.764, 9.775, 5.608], [8.961, 4.293, 8.365], [3.297, 9.663, 11.788], [6.568, 8.819, 11.431], [0.91, 1.301, 8.827], [3.611, 1.467, 5.69], [2.461, 5.691, 5.177], [5.528, 5.231, 10.962], [8.666, 0.412, 7.288], [9.093, 2.013, 11.074], [1.766, 6.825, 7.424], [0.839, 10.193, 8.887], [6.324, 6.992, 7.362], [8.276, 4.556, 9.793], [3.391, 3.187, 11.057], [6.371, 1.542, 8.157], [6.106, 6.777, 5.757], [9.212, 0.65, 11.927], [8.414, 3.063, 7.435], [5.112, 5.533, 5.354], [1.868, 9.246, 9.747], [1.471, 6.856, 5.815], [6.211, 8.347, 9.861], [9.926, 9.807, 9.627], [4.819, 0.511, 5.013], [3.708, 1.717, 11.71], [8.879, 8.308, 6.694], [6.817, 5.178, 11.886], [3.632, 4.993, 7.4], [3.628, 3.132, 5.367], [2.071, 7.276, 11.754], [0.125, 2.569, 10.946], [9.575, 9.731, 11.237], [6.146, 8.055, 12.713], [1.202, 9.896, 5.76], [1.726, 8.403, 5.28], [8.311, 4.65, 11.481], [1.096, 9.805, 7.364], [4.09, 7.516, 8.443], [7.354, 10.024, 5.281], [8.237, 3.055, 11.907], [2.447, 3.053, 9.755], [0.882, 2.757, 9.519], [10.402, 6.494, 5.547], [4.202, 9.441, 23.553], [9.459, 9.436, 23.565], [5.349, 0.688, 23.987], [3.194, 9.436, 19.796], [0.6, 0.726, 16.656], [0.423, 2.436, 22.168], [1.982, 9.704, 18.22], [5.674, 5.94, 22.168], [5.345, 4.191, 23.982], [7.072, 7.678, 20.39], [4.198, 5.938, 23.552], [8.205, 2.436, 21.982], [5.829, 0.51, 18.52], [1.54, 0.688, 22.45], [7.049, 4.201, 20.307], [0.534, 7.479, 18.512], [1.989, 2.448, 18.363], [8.454, 5.872, 19.848], [0.426, 9.438, 22.17], [8.2, 5.94, 21.981], [4.333, 0.598, 20.05], [7.455, 2.859, 18.194], [4.31, 4.243, 20.01], [1.535, 7.687, 22.446], [5.771, 4.344, 18.519], [3.35, 2.414, 19.848], [1.8, 7.714, 20.198], [2.909, 0.693, 23.925], [7.025, 2.685, 16.266], [0.102, 7.682, 23.98], [3.229, 5.974, 19.838], [5.345, 7.688, 23.983], [1.828, 4.166, 20.375], [9.554, 7.613, 19.989], [8.163, 0.688, 23.943], [5.83, 7.686, 18.8], [4.2, 2.438, 23.555], [1.768, 0.687, 20.276], [2.948, 5.935, 21.963], [6.176, 0.888, 16.516], [1.536, 4.186, 22.448], [2.954, 9.449, 21.965], [4.868, 2.386, 18.434], [5.68, 9.441, 22.173], [8.508, 2.46, 19.87], [4.612, 6.095, 18.28], [2.905, 4.189, 23.921], [9.457, 2.434, 23.565], [0.42, 5.935, 22.165], [8.373, 2.988, 15.013], [8.16, 7.689, 23.938], [6.79, 4.189, 22.464], [0.102, 4.185, 23.982], [0.688, 7.683, 16.526], [2.952, 2.436, 21.964], [9.879, 5.756, 18.283], [2.906, 7.69, 23.915], [9.626, 0.677, 20.053], [8.54, 9.401, 19.84], [7.113, 6.04, 18.36], [9.454, 5.934, 23.564], [1.865, 5.802, 18.373], [8.159, 4.187, 23.938], [8.209, 9.446, 21.982], [0.618, 4.133, 18.8], [0.106, 0.685, 23.985], [4.669, 9.338, 18.233], [6.794, 0.689, 22.467], [10.032, 2.41, 18.403], [5.679, 2.438, 22.174], [6.79, 7.689, 22.465], [9.63, 4.161, 20.212], [7.092, 0.762, 20.18], [2.261, 9.633, 14.833], [2.594, 4.398, 11.916], [0.586, 0.683, 18.627], [3.376, 1.433, 16.08], [4.096, 7.593, 14.446], [5.753, 4.139, 16.476], [7.185, 9.309, 18.372], [7.364, 10.12, 14.352], [4.348, 7.723, 20.194], [9.886, 9.478, 14.643], [0.75, 9.458, 15.816], [9.031, 6.121, 14.806], [10.196, 6.872, 9.838], [0.12, 2.056, 14.157], [10.038, 9.463, 18.368]]}, "structure_after_r2SCAN": {"cell_angstrom": [10.5, 10.5, 29.0], "elements": "O O O Si O Si O Si O O O Si Si O Si O Si O O Si O O O Si Si O O O Si Si O Si O Si O Si O Si O Si O O Si O Si O O O O Si O O O O O O O O O O Si O Si O Si O O O O O Si O Hf Hf O Hf O O O O O O Hf O Hf Hf O Hf O Hf O O O O O Hf Hf Hf O O Hf O Hf O O O O Hf Hf O O O Hf O O O Hf O O Hf O O O Hf O O O O O O Hf O Hf O O O Hf O O Hf O O Hf O O O O Ta Rb Rb O O Rb O O Ta Rb Rb Rb O", "tags": "1110100110100011111010010000001110010101011001001011010100111100100011102221121221221211112211121112121211212121221211222122212121112122121212211111111111111111", "positions_angstrom": [[2.533, 5.806, 9.703], [4.886, 3.785, 10.732], [4.357, 0.342, 9.53], [3.048, 6.274, 8.245], [5.819, 5.796, 9.475], [3.704, 4.766, 5.78], [3.866, 1.414, 7.29], [4.352, 0.287, 11.16], [0.471, 9.206, 11.894], [5.513, 8.206, 5.165], [9.564, 5.518, 11.946], [8.765, 9.824, 6.098], [5.03, 0.634, 8.107], [2.208, 0.648, 5.341], [1.966, 8.878, 11.336], [5.882, 10.391, 11.528], [5.661, 7.26, 8.82], [8.25, 8.865, 11.355], [8.507, 1.675, 9.605], [8.962, 6.721, 6.289], [4.418, 6.21, 11.614], [8.94, 5.704, 7.569], [10.147, 10.12, 5.253], [2.869, 5.934, 11.296], [7.987, 1.631, 8.084], [7.657, 6.452, 5.318], [0.04, 3.918, 8.726], [5.44, 9.821, 7.216], [5.764, 9.775, 5.608], [8.961, 4.293, 8.365], [3.308, 9.67, 11.737], [6.574, 8.837, 11.467], [0.942, 1.31, 8.804], [3.611, 1.467, 5.69], [2.461, 5.691, 5.177], [5.562, 5.251, 10.964], [8.666, 0.412, 7.288], [9.086, 2.016, 11.068], [1.766, 6.825, 7.424], [0.844, 10.202, 8.89], [6.324, 6.992, 7.362], [8.27, 4.56, 9.78], [3.42, 3.204, 11.051], [6.371, 1.542, 8.157], [6.106, 6.777, 5.757], [9.2, 0.661, 11.909], [8.414, 3.063, 7.435], [5.112, 5.533, 5.354], [1.865, 9.241, 9.731], [1.471, 6.856, 5.815], [6.211, 8.346, 9.878], [9.928, 9.839, 9.626], [4.819, 0.511, 5.013], [3.728, 1.733, 11.696], [8.879, 8.308, 6.694], [6.858, 5.217, 11.873], [3.632, 4.993, 7.4], [3.628, 3.132, 5.367], [2.083, 7.282, 11.74], [0.127, 2.555, 10.922], [9.576, 9.746, 11.242], [6.165, 8.093, 12.76], [1.202, 9.896, 5.76], [1.726, 8.403, 5.28], [8.349, 4.677, 11.479], [1.096, 9.805, 7.364], [4.09, 7.516, 8.443], [7.354, 10.024, 5.281], [8.254, 3.082, 11.894], [2.457, 3.071, 9.758], [0.895, 2.762, 9.51], [10.402, 6.494, 5.547], [4.681, 10.092, 23.119], [9.938, 10.087, 23.132], [5.827, 1.339, 23.553], [3.64, 10.046, 19.371], [1.196, 1.436, 16.296], [0.901, 3.087, 21.735], [2.312, 10.115, 17.843], [6.153, 6.591, 21.734], [5.824, 4.842, 23.549], [7.555, 8.345, 19.946], [4.677, 6.588, 23.119], [8.683, 3.087, 21.548], [6.25, 1.152, 18.082], [2.018, 1.339, 22.017], [7.53, 4.85, 19.853], [1.023, 8.169, 18.11], [2.436, 3.119, 17.96], [8.928, 6.543, 19.416], [0.904, 10.088, 21.736], [8.679, 6.59, 21.548], [4.775, 1.23, 19.591], [7.889, 3.504, 17.743], [4.792, 4.9, 19.57], [2.013, 8.338, 22.013], [6.233, 4.997, 18.083], [3.816, 3.075, 19.415], [2.279, 8.322, 19.812], [3.387, 1.344, 23.492], [7.448, 3.328, 15.823], [0.58, 8.333, 23.547], [3.685, 6.615, 19.416], [5.823, 8.339, 23.55], [2.312, 4.842, 19.934], [10.027, 8.318, 19.519], [8.642, 1.339, 23.51], [6.277, 8.334, 18.391], [4.678, 3.088, 23.121], [2.243, 1.312, 19.811], [3.426, 6.585, 21.53], [6.602, 1.51, 16.08], [2.015, 4.837, 22.014], [3.432, 10.1, 21.532], [5.309, 3.037, 17.992], [6.158, 10.092, 21.74], [8.944, 3.126, 19.439], [5.054, 6.757, 17.825], [3.384, 4.84, 23.488], [9.935, 3.084, 23.131], [0.898, 6.586, 21.731], [8.903, 3.796, 14.756], [8.638, 8.339, 23.505], [7.269, 4.839, 22.03], [0.58, 4.836, 23.549], [1.058, 8.269, 16.106], [3.431, 3.086, 21.531], [10.332, 6.407, 17.868], [3.384, 8.341, 23.482], [10.088, 1.329, 19.65], [8.97, 10.079, 19.38], [7.569, 6.704, 17.926], [9.933, 6.585, 23.13], [2.324, 6.475, 17.927], [8.637, 4.838, 23.504], [8.687, 10.096, 21.549], [1.064, 4.797, 18.39], [0.585, 1.336, 23.552], [5.078, 9.963, 17.778], [7.273, 1.34, 22.034], [10.467, 3.065, 17.99], [6.158, 3.089, 21.741], [7.268, 8.34, 22.031], [10.096, 4.816, 19.795], [7.552, 1.403, 19.712], [2.608, 10.184, 14.522], [2.63, 4.41, 11.923], [1.018, 1.361, 18.23], [3.82, 2.086, 15.558], [4.073, 7.75, 14.94], [6.198, 4.803, 16.04], [7.603, 9.941, 17.901], [7.582, 9.923, 14.685], [4.822, 8.363, 19.785], [10.202, 10.274, 14.455], [1.122, 10.113, 15.55], [9.376, 6.489, 14.779], [10.212, 6.904, 9.808], [0.456, 2.598, 13.833], [10.391, 10.206, 17.816]]}, "run_times": ["melt and quench of 2 cells with the learned potential PET-MAD, 64 runs (160 atoms): 2,483 to 6,581 s each on 4 vCPUs (AMD EPYC, Intel Xeon).", "r²SCAN relaxation, 122 runs (160 atoms): 119 to 1,539 s each on 16 vCPUs (AMD EPYC, Intel Xeon).", "HSE06 single point, 3 runs (160 atoms): 380 to 467 s each on 16 vCPUs (AMD EPYC)."]}